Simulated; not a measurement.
{"formula": "Mg4Ta2O9", "space_group": "P-3c1", "property": "a first look at the phonon spectrum and its stability", "method": {"name": "harmonic phonons in a learned potential, starting from the crystal as relaxed in r²SCAN", "program": "the learned potential PET-OMat", "settings": {"potential": "PET-OMat"}, "run_in": "PET-OMat", "by_quantity": ["standard entropy: PET-OMat, harmonic, on a structure that the potential relaxed and DFT didn't, at 298 K", "heat capacity: PET-OMat, harmonic, at constant volume, on a structure that the potential relaxed and DFT didn't, at 298 K", "highest phonon at Γ without LO–TO splitting: PET-OMat, harmonic, on a structure that the potential relaxed and DFT didn't"], "in_general": "The potential, and not DFT, relaxes the crystal. Force constants come from moving each atom in a supercell. A potential has no electric fields or spins, so the LO–TO splitting is missing. In PET-MAD, 14 of 217 non-magnetic crystals known at room temperature have imaginary modes, and nine in ten of the stable ones' entropies lie within 8% of measured ones (CRC Handbook; Robie and Hemingway, 1995). The potential gives the forces, and no DFT is run. Our own scripts relax the crystal, and find the force constants and frequencies at the calculated wavevectors. phonopy interpolates, and the scripts sum over its modes."}, "notes": ["Dispersion: every mode's frequency in cm⁻¹ along three lines from Γ, in the reciprocal axes of the conventional cell, up to the wave that doubles the primitive cell. A point with * is interpolated."], "structure": {"cell": {"a": 5.155, "c": 14.029}, "sites": [["Mg", "4d", "1/3", "2/3", 0.0162], ["Mg", "4d", "1/3", "2/3", 0.3094], ["Ta", "4c", 0, 0, 0.1427], ["O", "6f", 0.2885, 0, 0.25], ["O", "12g", 0.0287, 0.3467, 0.9153]], "relaxed_in": "r²SCAN", "starting_structure": "a measured one from the Crystallography Open Database"}, "values": {"has_no_imaginary_phonon_by_a_learned_potential": true, "lowest_optical_phonon_at_Γ_(negative_if_imaginary)_by_a_learned_potential_in_cm⁻¹": 73, "highest_phonon_at_Γ_without_the_LO_shift_by_a_learned_potential_in_cm⁻¹": 791, "lowest_phonon_among_the_waves_that_double_the_cell_(negative_if_imaginary)_by_a_learned_potential_in_cm⁻¹": 39, "most_imaginary_phonon_(negative_or_0_if_there_is_none)_by_a_learned_potential_in_cm⁻¹": 0, "top_of_the_phonon_spectrum_by_a_learned_potential_in_cm⁻¹": 795, "mean_phonon_frequency_by_a_learned_potential_in_cm⁻¹": 372, "ratio_of_the_lowest_phonon_gap's_upper_edge_to_its_lower_(1_if_there_is_no_gap)_by_a_learned_potential": 1.25, "zero-point_energy_by_a_learned_potential_in_meV_per_atom": 69.2, "vibrational_entropy_at_298_K_by_a_learned_potential_in_J/(K·mol_of_atoms)": 17.3, "harmonic_heat_capacity_at_298_K_by_a_learned_potential_in_J/(K·mol_of_atoms)": 18.8}, "notes_on_the_results": {"notes": ["Harmonic phonons in the learned potential PET-OMat, which learned PBE, from moving each atom in a supercell at least 10 Å across. The potential itself relaxed the crystal, to 11.11 Å³ per atom, and every value here is for that structure, which DFT didn't relax. The potential has no electric fields, so a polar insulator's LO–TO splitting is missing, and the top of its spectrum may be too low.", "Stability: no mode is imaginary at the wavevectors that were calculated, and the interpolation finds none between them, though it can miss a weak instability to a uniform strain.", "At Γ the optical modes are at 73 (×2), 78 (×2), 113, 113 (×2), 180, 187, 189, 205 (×2), 207, 210, 224 (×2), 241, 241 (×2), 251 (×2), 266, 282, 282 (×2), 289 (×2), 293 (×2), 306 (×2), 307, 309 (×2), 315, 319 (×2), 339, 343 (×2), 343 (×2), 345, 358, 361 (×2), 365 (×2), 377, 379, 382 (×2), 394 (×2), 396, 398 (×2), 410 (×2), 417, 430, 444, 461 (×2), 462 (×2), 482, 558 (×2), 558 (×2), 587, 601 (×2), 604 (×2), 608, 611, 649 (×2), 651 (×2), 669, 739, 785, 789 and 791 cm⁻¹. The whole spectrum's top is 795 cm⁻¹.", "On the zone's boundary, where a wave doubles the cell, the lowest mode at each point is 39 cm⁻¹ at A, 91 cm⁻¹ at M and 97 cm⁻¹ at L. The softest has 62% of its kinetic energy on Ta, 23% on O and 16% on Mg, and moves the atoms mostly perpendicular to c.", "Branches, with each element's share of their kinetic energy: 10 from 0 to 138 cm⁻¹ (80% Ta, 12% O); 80 from 173 to 795 cm⁻¹ (66% O, 29% Mg). The gap between them is 35 cm⁻¹ wide, and the frequency of its upper edge is 1.25 times that of its lower edge.", "The mean frequency is 372 cm⁻¹. By element it is 304 for Mg, 175 for Ta and 446 for O. At 298 K the root-mean-square displacement along one axis, averaged over all directions, is 0.075 Å for Mg, 0.058 Å for Ta and 0.074 Å for O.", "The zero-point energy is 69.2 meV per atom, and the vibrational free energy, with it, is 47 meV per atom at 298 K, −33 at 600 K and −193 at 1000 K. At 298 K the entropy is 17.3 and the heat capacity at constant volume 18.8 J/(K·mol of atoms), which is 76% of 3R. These leave out anharmonicity, thermal expansion and any part of the electrons or spins.", "Along (ζ, 0, 0), ζ = 0: 0 (×3), 73 (×2), 78 (×2), 113, 113 (×2), 180, 187, 189, 205 (×2), 207, 210, 224 (×2), 241, 241 (×2), 251 (×2), 266, 282, 282 (×2), 289 (×2), 293 (×2), 306 (×2), 307, 309 (×2), 315, 319 (×2), 339, 343 (×2), 343 (×2), 345, 358, 361 (×2), 365 (×2), 377, 379, 382 (×2), 394 (×2), 396, 398 (×2), 410 (×2), 417, 430, 444, 461 (×2), 462 (×2), 482, 558 (×2), 558 (×2), 587, 601 (×2), 604 (×2), 608, 611, 649 (×2), 651 (×2), 669, 739, 785, 790, 791; ζ = 1/4*: 54, 72, 83, 97, 99, 100, 108, 110, 112, 113, 182, 182, 185, 200, 201, 202, 208, 221, 222, 231, 242, 244, 248, 255, 260, 262, 271, 274, 275, 279, 283, 285, 292, 305, 305, 306, 315, 315, 319, 319, 330, 336, 342, 343, 347, 350, 353, 365, 367, 371, 374, 377, 380, 381, 389, 393, 396, 397, 398, 405, 423, 433, 436, 438, 439, 446, 467, 467, 490, 498, 535, 546, 551, 551, 573, 574, 600, 600, 615, 615, 644, 652, 653, 669, 681, 691, 748, 775, 785, 794; ζ = 1/2: 91, 100, 100, 100, 101, 106, 110, 114, 124, 138, 173, 180, 187, 192, 199, 200, 204, 210, 213, 226, 231, 246, 248, 253, 257, 266, 269, 273, 275, 281, 282, 285, 288, 289, 296, 307, 309, 319, 321, 322, 324, 326, 337, 340, 351, 352, 358, 360, 364, 366, 371, 374, 376, 377, 391, 394, 400, 403, 409, 415, 417, 418, 433, 443, 446, 453, 474, 479, 500, 500, 513, 515, 556, 558, 567, 572, 583, 587, 631, 638, 642, 646, 683, 687, 740, 746, 746, 752, 781, 782.", "Along (ζ, ζ, 0), ζ = 0: as above; ζ = 1/3*: 98, 101 (×2), 103, 106 (×2), 124 (×2), 134 (×2), 177, 178, 186 (×2), 190, 194 (×2), 203, 206, 218, 238 (×2), 257 (×2), 262, 266 (×2), 274, 281 (×2), 283, 284, 286 (×2), 302 (×2), 303 (×2), 313 (×2), 337 (×2), 340, 345, 347, 351, 357 (×2), 368 (×2), 369, 369, 377, 379, 386 (×2), 407 (×2), 416, 424, 429 (×2), 434 (×2), 443 (×2), 469, 485 (×2), 491 (×2), 501, 568 (×2), 571, 573 (×2), 581, 636 (×2), 641 (×2), 724 (×2), 733 (×2), 742, 751, 778, 790; ζ = 1/2: 91, 100, 100, 100, 101, 106, 110, 114, 124, 138, 173, 180, 187, 192, 199, 200, 204, 210, 213, 226, 231, 246, 248, 253, 257, 266, 269, 273, 275, 281, 282, 285, 288, 289, 296, 307, 309, 319, 321, 322, 324, 326, 337, 340, 351, 352, 358, 360, 364, 366, 371, 374, 376, 377, 391, 394, 400, 403, 409, 415, 417, 418, 433, 443, 446, 453, 474, 479, 500, 500, 513, 515, 556, 558, 567, 572, 583, 587, 631, 638, 642, 646, 683, 687, 740, 746, 746, 752, 781, 782.", "Along (0, 0, ζ), ζ = 0: as above; ζ = 1/4*: 20 (×2), 38, 58 (×2), 91 (×2), 100, 111 (×2), 182, 186, 192, 202, 206 (×2), 219, 219 (×2), 238, 245 (×2), 252 (×2), 269, 282 (×2), 287 (×2), 291, 294 (×2), 303 (×2), 311, 312 (×2), 319 (×2), 335, 338, 343 (×2), 344 (×2), 346, 359, 361 (×2), 364 (×2), 375, 383 (×2), 388, 391 (×2), 398, 402 (×2), 409 (×2), 423, 432, 442, 461 (×2), 462 (×2), 479, 558 (×2), 558 (×2), 591, 601 (×2), 603 (×2), 609, 613, 649 (×2), 650 (×2), 659, 743, 777, 789, 789; ζ = 1/2: 39 (×4), 72 (×2), 103 (×4), 184 (×2), 196 (×2), 212 (×4), 230 (×2), 250 (×4), 279 (×2), 283 (×4), 298 (×4), 316 (×4), 327 (×2), 344 (×4), 347 (×2), 362 (×4), 369 (×2), 387 (×4), 399 (×2), 406 (×4), 436 (×2), 459 (×2), 461 (×4), 558 (×4), 602 (×2), 602 (×4), 632 (×2), 650 (×4), 756 (×2), 788 (×2)."]}, "run_times": {"this_calculation": ["The learned potential PET-OMat, relaxation, and finite-displacement phonons in a supercell (240 atoms, 180 displacements): 2.1 min on 4 vCPUs (AMD EPYC).", "phonopy, phonon spectrum and thermal properties from given force constants (30 atoms): 4 s on 4 vCPUs (Intel Xeon).", "phonopy, phonon dispersion from given force constants (30 atoms): 2 s on 4 vCPUs (Intel Xeon).", "Together these used 8.7 vCPU-minutes."]}}